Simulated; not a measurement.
{"formula": "V3Rh4Ga", "space_group": "P2_1", "property": "orbital make-up of the electronic states", "method": {"name": "r²SCAN, with Löwdin's projections of the states", "program": "our DFT code", "known_error": "In our tests on 61 crystals, our DFT code and VASP agreed within 0.05 eV on a centre and 1 point on a share nine times in ten, but another choice of orbitals often changes a share by 10 to 60% of itself, and typically moves a centre by 0.1 eV, or by 0.3 for an early metal's d and 0.7 for a metal's p."}, "notes": ["Our DFT code projects the states on free atoms' orbitals, made orthogonal by Löwdin's method, and our own script averages over energy, so counts and shares are approximate.", "A shell's centre is the mean energy of the middle 80% of its filled states, over all its element's atoms, and its marks are the means around their 10% and 90% points. Its count includes its share of the bonds, so a formally empty shell has one too.", "Energies are from the Fermi level, and states are counted down to −12 eV, or −17 for V 3d, Ga 4s and Ga 4p. A shell may have gaps between its marks, so its centre is a mean and needn't be a level. Weight in a distant band can pull a mark far out, and the centre too.", "Densities of states are of both spins, and are converged to about 5%, except beside narrow peaks and in dips. Those at the Fermi level are averaged over about 0.1 eV, so beside a steep edge they take in its tail.", "The rest of the states lies in shells that aren't named, such as most elements' outer s, or in no orbital, as between the atoms. Most metals' empty p shells aren't projected on, so their neighbours' counts and shares take in part of that weight.", "The remaining notes are on the crystal's structure and ground state.", "r²SCAN can give a metal moments that are too large, or that the real one lacks, and can choose the wrong order."], "values": {"filled_shells": {"V 3d": {"electrons_per_atom": 3.8, "centre_eV": -2.39, "lower_mark_eV": -4.9, "upper_mark_eV": -0.5}, "Rh 4d": {"electrons_per_atom": 8.3, "centre_eV": -3.36, "lower_mark_eV": -5.1, "upper_mark_eV": -1.4}, "Ga 4s": {"electrons_per_atom": 1.2, "centre_eV": -7.73, "lower_mark_eV": -9.1, "upper_mark_eV": -2.4}, "Ga 4p": {"electrons_per_atom": 2.4, "centre_eV": -3.97, "lower_mark_eV": -6.0, "upper_mark_eV": -1.0}}, "states_at_the_fermi_level_per_eV_per_atom": 0.47, "mean_states_per_eV_per_atom_in_ranges_from_the_fermi_level": {"−1.5 to 0 eV": 0.74, "−0.3 to 0 eV": 0.48, "0 to 0.3 eV": 0.86, "0 to 1.5 eV": 1.31}, "shares_at_the_fermi_level_percent": {"V 3d": 65, "Rh 4d": 24, "Ga 4p": 3, "Ga 4s": 1, "the rest": 7}, "states_at_the_fermi_level_per_eV_per_atom_of_its_element": {"V 3d": 0.82, "Rh 4d": 0.23, "Ga 4s": 0.027, "Ga 4p": 0.12}}, "structure": {"cell": {"a": 4.457, "b": 8.758, "c": 5.576, "beta": 90.13}, "sites": [["V", "2a", 0.0576, 0, 0.0045], ["V", "2a", 0.0619, 0.9982, 0.497], ["V", "2a", 0.4296, 0.7754, 0.4998], ["Rh", "2a", 0.0792, 0.2512, 0.7467], ["Rh", "2a", 0.0785, 0.253, 0.2523], ["Rh", "2a", 0.4343, 0.5272, 0.2528], ["Rh", "2a", 0.4342, 0.5279, 0.7462], ["Ga", "2a", 0.4352, 0.7735, 0.0003]], "relaxed_in": "r²SCAN", "starting_structure": "a calculated one from the Alexandria database"}, "ground_state": {"method": "r²SCAN", "program": "our DFT code", "energy_above_hull_meV_per_atom": 31, "magnetic_order": "antiferromagnetic"}, "notes_on_the_results": {"notes": ["Within 1.5 eV of the Fermi level the density of states, per eV and atom and averaged over about 0.1 eV, is highest (1.64) at +1.15 eV. Within 1.5 eV of the Fermi level it is lowest (0.40) at −0.10 eV.", "The remaining notes are on the crystal's structure and ground state.", "The crystal's structure is within 0.1 Å of space group Pmc2_1.", "The crystal's relaxation began in space group Pmma with 16 atoms in the primitive cell, and didn't keep that symmetry.", "Against the structure on which the magnetic orders were first compared, the lowest one's relaxation shifts atoms by up to 0.37 Å."]}, "run_times": {"this_property": ["Our DFT code, r²SCAN single point with density of states (32 atoms, 100 k-points, 800-point k-mesh for the density of states, spin-polarised): 19 min on 16 vCPUs (Intel Xeon)."]}}